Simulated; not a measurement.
{"formula": "Ba3Eu2MoO9", "space_group": "C2/m", "property": "Bader charges", "method": {"name": "r²SCAN, with Bader's analysis of the density", "program": "our DFT code", "known_error": "In our tests on over 100 crystals, our DFT code's and VASP's mean charges of an element differed by 0.01 e in the median, and by about 0.3 e at most, in perchlorates, where our DFT code's match a calculation with all the electrons."}, "notes": ["Sites are numbered by element in the order of the structure's list, and are given only where an element's atoms differ by 0.05 e or more.", "A Bader charge is not an oxidation state: in a salt it's usually smaller, and in an alloy it also counts how the atoms share the space.", "Our own script averages the atoms' charges, and gives any maximum of the density on a bond between two like atoms of a non-metal or metalloid to those atoms.", "The remaining notes are on the crystal's structure and ground state.", "r²SCAN puts Eu's filled 4f levels too high, which narrows the gap of a compound of divalent Eu or closes it, and its volume can be 5% too small. It also binds trivalent Eu too weakly, by about 0.6 eV for each Eu atom beyond its usual error, in our test against measurement.", "Beside the open 4f shell of trivalent Ce, Eu or Yb, the gap in r²SCAN usually opens at the 4f levels, and was 4 to 8 times too narrow in our tests on five oxides.", "r²SCAN can choose the wrong magnetic order, or give one to a crystal that really has none."], "caution": "The crystal's structure or ground state is in some doubt; see the notes after the results.", "structure": {"cell": {"a": 10.593, "b": 6.053, "c": 7.473, "beta": 90.05}, "sites": [["Ba", "2a", 0, 0, 0], ["Ba", "4i", 0.3354, 0, 0.314], ["Eu", "4i", 0.331, 0, 0.823], ["Mo", "2c", 0, 0, 0.5], ["O", "2b", 0, 0.5, 0], ["O", "4e", 0.25, 0.25, 0], ["O", "4i", 0.129, 0, 0.6784], ["O", "8j", 0.0914, 0.2268, 0.3714]], "relaxed_in": "r²SCAN", "starting_structure": "a guess, made by putting other elements into another crystal's structure, and relaxing or resizing it with learned potentials"}, "values": {"mean_charges_e": {"Ba": 1.59, "Eu": 2.02, "Mo": 2.88, "O": -1.3}, "charges_of_unlike_sites_e": {"O1": -1.4, "O2": -1.36, "O3": -1.25, "O4": -1.27}, "mean_basin_volumes_Å3": {"Ba": 24.1, "Eu": 14.5, "Mo": 8.4, "O": 14.5}}, "ground_state": {"method": "r²SCAN", "program": "our DFT code", "energy_above_hull_meV_per_atom": 31, "magnetic_order": "ferromagnetic", "kind_of_order_is_decided_in_this_method": false}, "notes_on_the_results": {"notes": ["The remaining notes are on the crystal's structure and ground state.", "The crystal's relaxation began in space group P-3m1 with 15 atoms in the primitive cell, and didn't keep that symmetry.", "Another structure of this formula, one built by analogy with a form of Ba₃Er₂MoO₉, in space group C2/c, lies 19 meV per atom below the crystal.", "Its Eu has a moment of about 6 μB, which marks it as trivalent, or nearly so. The real trivalent ion has no moment in its ground state, since its orbital moment, which is left out here, cancels its spin. r²SCAN also puts its one empty majority-spin 4f level at or just above the Fermi level, which closes any real gap or makes it far too narrow.", "The magnetic order is undecided, since the lowest states are too close to rank with confidence."]}, "run_times": {"this_property": ["Our DFT code, r²SCAN single point with Bader charges (30 atoms, 192 k-points, spin-polarised): 4.0 min on 16 vCPUs (Intel Xeon)."]}}